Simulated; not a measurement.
{"material": "amorphous SiO₂/largely crystalline HfO₂ with an oxide layer of 50% Ga and 50% Po", "family": "dipole layers between amorphous silica and largely crystalline hafnia", "design": {"dopant": "Ga", "codopant": "Po", "share": 50}, "added_cations_1e14_per_cm2": {"Ga": 3.63, "Po": 3.63}, "method": "Learned potentials made this structure. NEP89 quenched the two films, and PET-MAD relaxed them, and then, with every mass set to 25 u, melted the middle of the stack at 5000 K, held it at 3200 K for 4.5 ps, cooled it to 1400 K in 9 ps and then to 100 K, and relaxed it. r²SCAN at 500 eV (PAW, Γ point, dipole correction) then relaxed it for up to 12 steps, towards 0.12 eV/Å. Atoms tagged 0 stayed where the potentials put them, and those tagged 2 moved as one body. The undoped stacks' and crystalline oxides' values were calculated beforehand in the DFT code, with the same PAW files. A threshold shift is the vacuum step of a blank, which is the same stack with a layer of HfO₂, less this stack's.", "check_against_measurements": "This method missed its check: for six elements, differences between mean shifts were 0.32 V off, where 0.25 was allowed and predicting no change gives 0.44. That supports a large change's direction, and not its size. The other quantities are unchecked. No measured shift was compared for Ga. No measured shift was compared for Po.", "limits": "There is no silicon channel, gate metal or fixed charge, and the layer was put at the interface by hand. The potentials have no explicit long-range electrostatics. PET-MAD's energies favour large dipoles more than r²SCAN's do, so it probably exaggerates differences between layers. The slab's free faces can set its gap. The melt's height is fixed by an assumed volume for each oxide, which the added thickness mostly repeats.", "note": "This is one small glass. Its step scatters from glass to glass by 0.6 to 1.2 V, depending on the layer, so only the mean of many is a prediction. A state's shares are as the DFT code divides it among the atoms, and another division would give other shares.", "zero_of_the_shifts": "The blank only adds HfO₂ to HfO₂, which should shift nothing, yet its vacuum step lies 0.26 ± 0.05 V from that of the stack with no layer, for an unknown cause. So the zero of these shifts is unsure by about that much, and those from the blank were mostly more negative than the measured ones.", "threshold_shift_of_all_cells_V": {"mean": -0.516, "standard_error": 0.066, "cells": 127, "mean_from_the_stack_with_no_layer": -0.252}, "r2SCAN": {"vacuum_step_hafnia_less_silica_eV": -1.302, "slab_gap_eV": 2.932, "highest_filled_state_shares": {"O": 0.88, "Si": 0.03, "Hf": 0.01, "Ga": 0.0, "Po": 0.07}, "lowest_empty_state_shares": {"O": 0.46, "Si": 0.01, "Hf": 0.04, "Ga": 0.0, "Po": 0.49}, "threshold_shift_V": -0.626, "largest_force_left_eV_per_angstrom": 0.103, "dopants": {"Ga": {"effective_coordination_number": 4.32, "oxygen_bond_angstrom": 1.901, "share_of_its_oxygens_on_Si": 0.44, "share_of_its_oxygens_on_Hf": 0.62}, "Po": {"effective_coordination_number": 3.5, "oxygen_bond_angstrom": 2.081, "share_of_its_oxygens_on_Si": 0.17, "share_of_its_oxygens_on_Hf": 0.58}}, "Si_O_Si_bridges": 43, "oxygens_on_one_Si": 10, "O_O_bonds": 0}, "structure_from_the_learned_potentials": {"cell_angstrom": [10.5, 10.5, 29.0], "elements": "O O O O Si O O Si Si Si O O Si O O O O Si Si O O O O O Si Si O Si O O O O O Si Si Si O Si Si Si Si O O O O O O Si O O O O O O O O O O Si Si Si O O Si O O Si O O O Si O O O O O Hf O O Hf O O O O Hf O O O O O O O Hf O Hf O Hf O O Hf O O Hf Hf Hf Hf O Hf Hf O O Hf O O Hf O O O O O O Hf Hf O Hf O O O O O Hf Hf Hf O O Hf O Hf O O Hf O O O O O O Ga O O O O Po O O Ga O Ga Po O Po O O O Po Ga", "tags": "1011010000011000100100010110010101111111100011011001010111101110100100012111122221221221111122111222111211122112121221212111211212122222122112221111111111111111111111", "positions_angstrom": [[3.574, 5.585, 12.601], [8.428, 9.501, 7.37], [1.158, 2.482, 9.595], [9.9, 5.851, 12.921], [6.46, 1.243, 5.893], [6.624, 5.08, 18.307], [7.334, 5.438, 5.61], [0.918, 10.482, 6.407], [5.293, 10.36, 8.138], [8.407, 6.592, 6.069], [3.147, 2.494, 5.976], [8.518, 4.229, 11.353], [7.662, 8.316, 11.254], [2.041, 4.934, 5.946], [6.105, 4.55, 7.86], [6.341, 0.931, 7.486], [4.987, 10.178, 9.69], [0.314, 2.493, 8.22], [7.405, 8.448, 8.065], [1.984, 10.073, 9.865], [0.814, 1.424, 7.13], [8.409, 8.034, 5.238], [5.873, 8.886, 7.677], [4.681, 5.312, 10.023], [0.693, 5.272, 6.814], [5.041, 9.842, 11.263], [5.298, 0.871, 11.794], [3.574, 0.929, 6.022], [9.287, 2.164, 8.613], [5.41, 2.81, 9.781], [3.861, 0.274, 7.497], [3.573, 9.472, 11.872], [2.281, 0.068, 5.509], [0.633, 9.5, 9.192], [9.015, 6.186, 16.418], [9.149, 5.686, 11.468], [9.073, 3.168, 13.749], [0.897, 6.519, 9.599], [8.962, 1.2, 9.899], [8.534, 2.889, 12.218], [2.159, 10.24, 11.46], [7.872, 6.982, 7.561], [10.147, 10.115, 5.459], [5.003, 0.852, 5.223], [8.68, 9.075, 12.219], [0.379, 8.026, 9.746], [0.218, 3.897, 7.479], [6.211, 1.909, 10.876], [2.233, 1.319, 11.745], [9.927, 5.966, 6.043], [1.153, 6.205, 8.042], [6.083, 8.686, 11.642], [7.592, 0.254, 5.233], [0.962, 9.488, 12.182], [3.555, 4.084, 7.987], [7.34, 1.064, 10.04], [10.011, 7.44, 16.028], [4.082, 3.093, 13.689], [1.728, 2.731, 11.109], [6.264, 4.364, 6.228], [3.38, 5.245, 11.017], [9.861, 10.395, 9.622], [10.174, 5.686, 10.214], [4.898, 4.13, 8.9], [0.802, 3.523, 12.124], [6.743, 2.852, 5.778], [3.355, 4.049, 6.361], [2.253, 6.254, 10.431], [0.94, 9.397, 7.611], [4.732, 4.597, 5.673], [8.635, 9.6, 5.76], [7.655, 8.597, 9.645], [4.628, 9.556, 21.961], [2.96, 4.265, 20.079], [9.004, 6.54, 18.036], [3.216, 0.89, 15.041], [8.277, 2.74, 15.775], [7.397, 0.81, 23.721], [2.099, 9.554, 21.755], [0.857, 2.557, 23.343], [7.397, 7.812, 23.733], [3.024, 8.436, 15.727], [7.397, 4.305, 23.727], [4.954, 4.31, 23.77], [4.73, 8.154, 18.446], [4.954, 7.804, 23.772], [4.633, 2.559, 21.956], [8.748, 7.858, 20.207], [8.403, 0.884, 20.024], [8.461, 4.318, 20.161], [3.308, 9.695, 18.008], [7.546, 6.322, 15.776], [6.102, 2.557, 23.35], [9.876, 9.556, 21.964], [4.519, 1.034, 18.36], [1.493, 5.077, 17.774], [7.43, 2.692, 19.564], [4.955, 0.809, 23.772], [7.348, 6.065, 21.772], [6.101, 9.556, 23.353], [8.785, 9.579, 18.058], [3.344, 7.928, 20.054], [1.987, 2.483, 19.613], [0.852, 6.057, 23.346], [2.423, 6.01, 19.176], [1.929, 9.552, 19.55], [1.016, 7.767, 18.986], [3.514, 7.807, 22.241], [6.097, 6.058, 23.353], [0.736, 0.694, 19.808], [0.263, 2.9, 18.711], [8.761, 7.808, 22.254], [5.569, 2.446, 19.201], [7.347, 9.558, 21.768], [7.723, 6.136, 19.593], [4.631, 6.059, 21.953], [10.209, 4.311, 23.774], [6.936, 2.564, 12.186], [2.15, 7.81, 23.719], [7.682, 0.999, 15.11], [9.877, 6.06, 21.96], [2.136, 10.119, 16.082], [7.549, 9.42, 19.677], [3.331, 0.789, 20.112], [3.517, 4.308, 22.238], [6.334, 7.641, 19.543], [4.163, 5.796, 15.154], [2.104, 2.559, 21.755], [4.08, 6.266, 18.075], [2.15, 4.304, 23.712], [5.854, 5.572, 16.544], [3.519, 0.807, 22.238], [8.765, 4.309, 22.253], [10.21, 0.808, 23.772], [9.88, 2.561, 21.96], [0.856, 9.554, 23.345], [5.66, 7.882, 16.683], [8.767, 0.808, 22.25], [2.15, 0.805, 23.709], [0.627, 9.858, 14.856], [9.946, 1.056, 18.198], [2.101, 6.063, 21.759], [10.208, 7.805, 23.777], [7.352, 2.563, 21.766], [3.013, 3.678, 10.872], [1.461, 4.25, 14.904], [0.744, 9.96, 17.62], [3.155, 4.526, 14.166], [10.32, 2.099, 16.37], [5.513, 0.555, 16.566], [9.511, 4.641, 16.158], [2.845, 2.022, 17.852], [6.832, 9.604, 15.777], [8.167, 2.169, 17.772], [6.511, 3.756, 15.828], [10.139, 8.219, 17.791], [5.784, 9.993, 18.957], [0.619, 3.777, 16.848], [3.712, 7.582, 14.032], [1.762, 7.213, 13.659], [5.029, 1.487, 14.432], [5.532, 9.66, 14.26], [7.92, 6.717, 11.376], [9.357, 1.764, 11.383], [10.479, 8.411, 13.59], [0.154, 4.305, 13.623]]}, "structure_after_r2SCAN": {"cell_angstrom": [10.5, 10.5, 29.0], "elements": "O O O O Si O O Si Si Si O O Si O O O O Si Si O O O O O Si Si O Si O O O O O Si Si Si O Si Si Si Si O O O O O O Si O O O O O O O O O O Si Si Si O O Si O O Si O O O Si O O O O O Hf O O Hf O O O O Hf O O O O O O O Hf O Hf O Hf O O Hf O O Hf Hf Hf Hf O Hf Hf O O Hf O O Hf O O O O O O Hf Hf O Hf O O O O O Hf Hf Hf O O Hf O Hf O O Hf O O O O O O Ga O O O O Po O O Ga O Ga Po O Po O O O Po Ga", "tags": "1011010000011000100100010110010101111111100011011001010111101110100100012111122221221221111122111222111211122112121221212111211212122222122112221111111111111111111111", "positions_angstrom": [[3.621, 5.745, 12.516], [8.428, 9.501, 7.37], [1.17, 2.513, 9.584], [9.864, 5.924, 12.866], [6.46, 1.243, 5.893], [6.611, 5.259, 18.142], [7.334, 5.438, 5.61], [0.918, 10.482, 6.407], [5.293, 10.36, 8.138], [8.407, 6.592, 6.069], [3.147, 2.494, 5.976], [8.521, 4.265, 11.256], [7.61, 8.331, 11.238], [2.041, 4.934, 5.946], [6.105, 4.55, 7.86], [6.341, 0.931, 7.486], [4.968, 10.195, 9.683], [0.314, 2.493, 8.22], [7.405, 8.448, 8.065], [1.985, 10.163, 9.826], [0.814, 1.424, 7.13], [8.409, 8.034, 5.238], [5.873, 8.886, 7.677], [4.734, 5.354, 9.984], [0.693, 5.272, 6.814], [5.013, 9.854, 11.244], [5.3, 0.891, 11.754], [3.574, 0.929, 6.022], [9.287, 2.164, 8.613], [5.373, 2.8, 9.761], [3.861, 0.274, 7.497], [3.535, 9.534, 11.855], [2.281, 0.068, 5.509], [0.642, 9.536, 9.187], [8.988, 6.371, 16.211], [9.134, 5.73, 11.411], [9.055, 3.268, 13.65], [0.919, 6.567, 9.582], [8.952, 1.196, 9.881], [8.519, 2.942, 12.139], [2.154, 10.357, 11.417], [7.872, 6.982, 7.561], [10.147, 10.115, 5.459], [5.003, 0.852, 5.223], [8.58, 9.096, 12.241], [0.41, 8.071, 9.771], [0.218, 3.897, 7.479], [6.211, 1.92, 10.825], [2.334, 1.429, 11.694], [9.927, 5.966, 6.043], [1.153, 6.205, 8.042], [6.013, 8.659, 11.6], [7.592, 0.254, 5.233], [0.906, 9.709, 12.138], [3.555, 4.084, 7.987], [7.33, 1.058, 10.014], [9.987, 7.617, 15.808], [4.13, 3.346, 13.671], [1.759, 2.818, 11.071], [6.264, 4.364, 6.228], [3.424, 5.347, 10.959], [9.85, 10.396, 9.62], [10.203, 5.732, 10.203], [4.898, 4.13, 8.9], [0.804, 3.578, 12.082], [6.743, 2.852, 5.778], [3.355, 4.049, 6.361], [2.305, 6.353, 10.369], [0.94, 9.397, 7.611], [4.732, 4.597, 5.673], [8.635, 9.6, 5.76], [7.646, 8.64, 9.64], [4.631, 9.798, 21.719], [2.963, 4.487, 19.835], [8.997, 6.741, 17.821], [3.124, 0.994, 14.66], [8.213, 2.914, 15.616], [7.4, 1.052, 23.479], [2.102, 9.797, 21.513], [0.86, 2.799, 23.101], [7.4, 8.055, 23.49], [2.954, 8.682, 15.558], [7.4, 4.547, 23.485], [4.957, 4.553, 23.527], [4.707, 8.382, 18.224], [4.957, 8.047, 23.53], [4.636, 2.801, 21.714], [8.741, 8.103, 19.958], [8.402, 1.116, 19.787], [8.477, 4.553, 19.924], [3.28, 9.931, 17.794], [7.51, 6.531, 15.599], [6.105, 2.799, 23.108], [9.879, 9.798, 21.722], [4.498, 1.264, 18.133], [1.464, 5.313, 17.58], [7.398, 2.951, 19.348], [4.958, 1.051, 23.53], [7.351, 6.307, 21.53], [6.104, 9.798, 23.111], [8.755, 9.783, 17.805], [3.334, 8.169, 19.818], [1.986, 2.719, 19.376], [0.855, 6.299, 23.104], [2.414, 6.235, 18.965], [1.911, 9.781, 19.338], [1.002, 7.981, 18.778], [3.517, 8.049, 21.999], [6.1, 6.3, 23.111], [0.739, 0.952, 19.609], [0.253, 3.14, 18.495], [8.764, 8.051, 22.012], [5.543, 2.674, 18.976], [7.35, 9.8, 21.526], [7.715, 6.365, 19.381], [4.634, 6.301, 21.711], [10.212, 4.553, 23.532], [6.918, 2.622, 12.116], [2.153, 8.052, 23.477], [7.561, 1.212, 14.896], [9.88, 6.302, 21.718], [2.07, 10.37, 15.9], [7.53, 9.658, 19.442], [3.331, 1.032, 19.872], [3.52, 4.55, 21.996], [6.33, 7.88, 19.296], [4.111, 5.991, 15.08], [2.107, 2.802, 21.513], [4.086, 6.478, 17.882], [2.154, 4.546, 23.47], [5.831, 5.748, 16.382], [3.522, 1.049, 21.996], [8.768, 4.551, 22.01], [10.213, 1.05, 23.53], [9.883, 2.803, 21.718], [0.859, 9.797, 23.103], [5.602, 8.108, 16.436], [8.77, 1.05, 22.008], [2.153, 1.047, 23.467], [0.514, 10.002, 14.771], [9.926, 1.268, 18.025], [2.104, 6.306, 21.517], [10.211, 8.047, 23.534], [7.356, 2.805, 21.524], [3.02, 3.79, 10.835], [1.446, 4.386, 14.816], [0.713, 10.169, 17.474], [3.119, 4.741, 14.072], [10.285, 2.273, 16.194], [5.379, 0.781, 16.293], [9.481, 4.825, 15.954], [2.804, 2.21, 17.576], [6.747, 9.825, 15.593], [8.121, 2.354, 17.579], [6.478, 3.957, 15.671], [10.113, 8.417, 17.593], [5.791, 10.221, 18.65], [0.601, 3.978, 16.676], [3.719, 7.763, 13.958], [1.788, 7.373, 13.524], [4.953, 1.624, 14.175], [5.502, 9.745, 14.069], [7.885, 6.735, 11.315], [9.336, 1.784, 11.358], [10.494, 8.519, 13.505], [0.129, 4.387, 13.549]]}, "run_times": ["melt and quench of 2 cells with the learned potential PET-MAD, 64 runs (166 atoms): 2,006 to 6,921 s each on 4 vCPUs (AMD EPYC, Intel Xeon).", "r²SCAN relaxation, 128 runs (166 atoms): 451 to 1,874 s each on 16 vCPUs (AMD EPYC, Intel Xeon).", "HSE06 single point, 4 runs (166 atoms): 658 to 1,834 s each on 16 vCPUs (AMD EPYC, Intel Xeon)."]}